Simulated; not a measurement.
{"formula": "InGaSb2", "space_group": "R3m", "property": "phonon-limited electrical resistivity", "method": {"name": "An attempt at harmonic phonons and their coupling to the electrons by linear response in r²SCAN, without spin–orbit coupling", "program": "dft", "known_error": "In our tests, several metals that have been made had an imaginary phonon in PBEsol, and of the 48 that didn't, three had one in r²SCAN."}, "notes": ["The second relaxation and the linear response have no dispersion forces."], "caution": "The crystal's structure or ground state is in some doubt; see the notes after the results.", "values": {"resistivity_300K_microohm_cm": null}, "structure": {"cell": {"a": 4.463, "c": 21.955}, "sites": [["In", "3a", 0, 0, 0], ["Ga", "3a", 0, 0, 0.4992], ["Sb", "3a", 0, 0, 0.1284], ["Sb", "3a", 0, 0, 0.6195]], "relaxed_in": "r²SCAN+rVV10", "starting_structure": "a calculated one from the Alexandria database"}, "ground_state": {"method": "r²SCAN+rVV10", "program": "dft", "energy_above_hull_meV_per_atom": 24, "magnetic_order": "none"}, "notes_on_the_results": {"notes": ["No value is given. Its phonons are real at the calculated wavevectors but come out imaginary between them, as they do in a crystal that is nearly unstable, or on a mesh that is too coarse. One such is 1.2i meV, at q = (0.03, 0.02, 0) in the reciprocal axes of the cell that is given, which may be a real instability or the interpolation's fault. There were 3 runs, in which the phonons' mesh, the k-points and the Fermi surface's mesh stood for supercells of the following widths. At 13, 38 and 102 Å, the run couldn't be completed. At 15, 30 and 119 Å, some phonons came out imaginary between the calculated wavevectors. At 18, 36 and 108 Å, the run couldn't be completed. For the linear response, the crystal was first relaxed again in r²SCAN, where its volume is 1.5% larger.", "The remaining notes are on the crystal's structure and ground state.", "Another structure of this formula, one from Alexandria in space group I-42d, lies 18 meV per atom below the crystal.", "The ground state's bands, in r²SCAN+rVV10, touch or overlap only slightly, and that functional can close a real gap."]}, "run_times": {"this_property": ["r²SCAN single point (4 atoms, 108 k-points): 5 s on 4 vCPUs (Intel Xeon).", "r²SCAN relaxation (4 atoms, 338 k-points, 5 steps): 15 s on 4 vCPUs (Intel Xeon).", "r²SCAN relaxation (4 atoms, 1,728 k-points, 2 steps): 10 s on 16 vCPUs (AMD EPYC).", "r²SCAN DFPT electron–phonon coupling with its ground state, Boltzmann resistivity and Eliashberg equations, stopped by an error, 2 runs (4 atoms): 14 min (432 k-points, 16-point q-mesh) and 26 min (256 k-points, 32-point q-mesh) on 60 vCPUs (Intel Xeon).", "r²SCAN DFPT electron–phonon coupling with its ground state, Boltzmann resistivity and Eliashberg equations, stopped early after an imaginary phonon (4 atoms, 200 k-points, 25-point q-mesh): 28 min on 32 vCPUs (Intel Xeon).", "Together these used 55 vCPU-hours."]}}